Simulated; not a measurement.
{"formula": "Sr2CoScPO3", "space_group": "P4/nmm", "property": "magnetic moments under pressure", "method": {"name": "r²SCAN, from cells of slightly less and more volume with the shape and atoms relaxed, at 0 K", "program": "dft", "known_error": "In our tests of r²SCAN on three strongly magnetic metals, the net moment's fall with pressure was within 12% of the measured one in two of them, but three times too small in YFe₂, and in 29 crystals whose d ln m/d ln V was 1 or more, another meta-GGA found no magnetic order in half, and typically differed by a factor of two in the rest."}, "notes": ["The remaining notes are on the crystal's structure and ground state.", "Without a U, r²SCAN can turn an insulating oxide or halide with moments into a metal.", "r²SCAN can give a metal moments that are too large, or that the real one lacks, and can choose the wrong order."], "caution": "The crystal's structure or ground state is in some doubt; see the notes after the results.", "values": {"log_moment_slope_with_log_volume": 0.71, "hydrostatic_bulk_modulus_GPa": 104}, "structure": {"origin_choice": 2, "cell": {"a": 4, "c": 15.38}, "sites": [["Sr", "2c", 0.25, 0.25, 0.1771], ["Sr", "2c", 0.25, 0.25, 0.4117], ["Co", "2a", 0.75, 0.25, 0], ["Sc", "2c", 0.25, 0.25, 0.698], ["P", "2c", 0.25, 0.25, 0.9337], ["O", "2c", 0.25, 0.25, 0.5688], ["O", "4f", 0.75, 0.25, 0.279]], "relaxed_in": "r²SCAN", "starting_structure": "a calculated one from the Open Quantum Materials Database"}, "ground_state": {"method": "r²SCAN", "program": "dft", "energy_above_hull_meV_per_atom": 0, "magnetic_order": "ferromagnetic", "kind_of_order_is_decided_in_this_method": false}, "notes_on_the_results": {"notes": ["With 2% less and more volume (steps of 0.02 in ln V), and the shape and atoms relaxed, in the same magnetic order, the pressure changes by +2.17 and −1.98 GPa, which is a bulk modulus of 104 GPa. Each 1% of volume changes a by 0.26% and c by 0.49%.", "The integral of the spin density's size, which is 0.09 μB per atom, changes by −1.29% when squeezed and by +1.55% when stretched, so d ln m/d ln V is 0.71. The net moment changes by −0.004 and +0.003 μB per formula unit.", "The remaining notes are on the crystal's structure and ground state.", "The magnetic order is undecided, since the lowest states are too close to rank with confidence."]}, "run_times": {"this_property": ["r²SCAN relaxation in a fixed cell, 5 runs (16 atoms, 392 k-points, spin-polarised): from 30 s (3 steps) to 43 s (5 steps) on 16 vCPUs (AMD EPYC), summing to 3.0 min."]}}